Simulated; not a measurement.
{"formula": "Na2CdGe2S6", "space_group": "Cc", "property": "relaxed structure and ground state", "method": {"name": "MS2", "program": "VASP 6.6.1", "in_general": "The crystal is relaxed with density functional theory in VASP, a plane-wave PAW code, using MS2, a meta-GGA functional, with spin. DFT starts from a learned potential's guess (PET-MAD or PET-OMat) where that lies near the starting structure, and from the starting structure too where the guess goes far. A few collinear magnetic orders are tried wherever a moment survives, and the relaxation keeps the starting symmetry unless such an order lowers it. All this is at 0 K, for perfectly ordered crystals, without zero-point energy, spin–orbit coupling, a Hubbard U or long-range dispersion forces. VASP gives the energies, forces and stresses, and our own optimiser moves the atoms and the cell, with the stress corrected for the finite cutoff. In our tests, runs on one structure settled in states up to 0.17 eV per atom apart, and volumes were up to 8% too small."}, "values": {"volume_Å3_per_atom": 24.21, "density_g_per_cm3": 3.09, "formation_energy_eV_per_atom": -0.766, "band_gap_eV": 2.89, "least_direct_gap_eV": 2.89, "magnetic_order": "none"}, "structure": {"cell": {"a": 7.346, "b": 12.65, "c": 11.591, "beta": 98.53}, "sites": [["Na", "4a", 0, 0.0104, 0], ["Na", "4a", 0.1041, 0.2984, 0.6356], ["Cd", "4a", 0.1657, 0.25, 0.2882], ["Ge", "4a", 0.0369, 0.6389, 0.511], ["Ge", "4a", 0.3555, 0.0234, 0.7635], ["S", "4a", 0.0949, 0.0547, 0.2747], ["S", "4a", 0.1087, 0.4322, 0.8457], ["S", "4a", 0.2991, 0.3421, 0.1247], ["S", "4a", 0.3471, 0.187, 0.8149], ["S", "4a", 0.3658, 0.2807, 0.4842], ["S", "4a", 0.388, -0.0013, 0.5742]], "relaxed_in": "MS2", "starting_structure": "a measured one from the Crystallography Open Database", "before_relaxation": {"space_group": "Cc", "cell": {"a": 7.312, "b": 12.672, "c": 11.528, "beta": 98.87}, "sites": [["Na", "4a", 0, 0.0115, 0], ["Na", "4a", 0.1003, 0.3, 0.6318], ["Cd", "4a", 0.1667, 0.2487, 0.2923], ["Ge", "4a", 0.0409, 0.6372, 0.5148], ["Ge", "4a", 0.3569, 0.0246, 0.7662], ["S", "4a", 0.0958, 0.0547, 0.2756], ["S", "4a", 0.1126, 0.4341, 0.8487], ["S", "4a", 0.3017, 0.3436, 0.1314], ["S", "4a", 0.3496, 0.1869, 0.8219], ["S", "4a", 0.3713, 0.2794, 0.4874], ["S", "4a", 0.3872, 0.0006, 0.5772]]}}, "measured": ["Measured at an unlisted temperature: a = 7.312 Å, b = 12.672 Å, c = 11.528 Å and β = 98.87° (Li et al., Dalton Transactions, 2017; COD 7041835). The relaxed volume is 0.9% larger. In the measured cell, the relaxed fractional coordinates put every atom within 0.09 Å of its measured place."], "notes_on_the_results": {"notes": ["Relaxed Na₂CdGe₂S₆: space group Cc, 22 atoms in the primitive cell, 24.21 Å³ per atom, 3.09 g/cm³", "Neighbours: Na1 has 6 S at 2.82 to 3.30 Å. Na2 has 5 S at 2.80 to 3.02 Å. Cd has 4 S (2 at 2.53, 1 at 2.54 and 1 at 2.55 Å) [CdS₄ tetrahedron, angles 97 to 120°]. Ge1 and Ge2 have 4 S at 2.16 to 2.27 Å [GeS₄ tetrahedron, angles 98 to 116°]. S1 and S3 have 1 Ge at 2.18 Å, 1 Cd at 2.53 to 2.54 Å (Ge–S–Cd 96 to 106°) and 2 Na at 2.85 to 3.21 Å. S2 and S6 have 2 Ge at 2.25 to 2.27 Å (106 to 109° apart) and 2 Na at 2.85 to 3.30 Å. S4 has 1 Ge at 2.16 Å, 1 Cd at 2.53 Å (Ge–S–Cd 102°) and 1 Na at 2.90 Å. S5 has 1 Ge at 2.19 Å, 1 Cd at 2.55 Å and 2 Na at 2.80 and 2.82 Å. The shortest Cd–Ge distance is 3.51 Å, Ge–Ge 3.62 Å, Na–Ge 3.74 Å and Na–Cd 3.95 Å.", "Formation energy: −0.766 eV per atom, from bcc Na (space group Im-3m), hcp Cd (space group P6_3/mmc), Ge (space group Fd-3m) and orthorhombic S₈ (space group Fddd).", "Magnetism: no moments survive from a start with parallel spins.", "Band gap (MS2): 2.89 eV, direct, at Γ."]}, "run_times": {"this_calculation": ["The learned potential PET-MAD, first guess at the structure, which DFT may not use (22 atoms): 12 s on 4 vCPUs (AMD EPYC).", "VASP, MS2 single point, 2 runs (22 atoms): 4.5 min (12 k-points, spin-polarised, light settings) and 7.6 min (45 k-points) on 16 vCPUs.", "The learned potential PET-OMat, finite-difference Hessian to precondition DFT's relaxation (22 atoms): 19 s on 4 vCPUs (AMD EPYC).", "VASP, MS2 relaxation (22 atoms, 12 k-points, 3 steps): 13 min on 16 vCPUs (AMD EPYC).", "VASP, MS2 single point with band energies (22 atoms, 18 k-points, bands at 58 k-points): 24 min on 16 vCPUs (AMD EPYC).", "Together these used 13 vCPU-hours."]}}